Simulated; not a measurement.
{"formula": "Rb2IrBr2Cl4", "space_group": "I4/mmm", "property": "optical response and colour of a metal", "method": {"name": "r²SCAN+rVV10", "program": "dft", "known_error": "In our tests on 21 metals, its reflectance near 633 nm missed the measured one by 4 percentage points in the median, but by 19 to 28 in copper, TiN and AuAl₂, and in an earlier test by 38 in VN."}, "notes": ["The spectrum is that of independent particles, without local fields or spin–orbit coupling. The free electrons' damping isn't calculated, but taken as 0.1 eV. The transitions between bands are smeared by 0.1 eV, and their lifetimes, which would smooth peaks and dips, are left out.", "A reflectance is a flat surface's at normal incidence, and the colour is that of its mirror reflection in daylight. They and ε are means over polarisations. The film is free-standing and has that mean ε, and the sunlight is AM1.5G. The sphere is far smaller than the wavelength, and a value for a range is a mean over photon energy.", "These are the figures of the magnetic order that is given, and can change much with that order. The plasma energy and colour can be far off if the moments are false.", "The lowest plasmon is taken as the first energy at which ε₁ rises through zero with an ε₂ under 2, or under 5 if that zero is sharp. The strongest peak of energy loss can lie far higher.", "The remaining notes are on the crystal's structure and ground state.", "Without a U, r²SCAN+rVV10 can turn an insulating oxide or halide with moments into a metal.", "The magnetic orders were compared without spin–orbit coupling, which is strong on Ir, and can change which is lowest.", "r²SCAN+rVV10 can give a metal moments that are too large, or that the real one lacks, and can choose the wrong order."], "caution": "The crystal's structure or ground state is in some doubt; see the notes after the results.", "values": {"unscreened_plasma_energy_of_free_electrons_eV": 1.33, "least_unscreened_plasma_energy_over_polarisations_eV": 1.26, "polarisation_of_plasmon_and_onset": "along c", "lowest_plasmon_eV": 0.72, "interband_onset_eV": null, "width_of_clear_window_above_plasmon_eV": 0.38, "reflectance_percent": {"450 nm": 12, "550 nm": 10, "633 nm": 10, "650 nm": 10}, "permittivity_at_633_nm": {"ε1": 3.6, "ε2": 0.42}, "interband_ε2": {"0.5 eV": 0.23, "0.75 eV": 0.03, "1 eV": 0.39, "1.25 eV": 0.83, "1.5 eV": 0.69, "2 eV": 0.42, "3 eV": 0.27, "5 eV": 1.1}, "colour_CIELAB": {"L*": 38, "a*": 2, "b*": -6, "C*": 6}, "sunlight_absorbed_by_an_opaque_piece_percent": 88, "daylight_through_a_10_nm_film_percent": 94, "width_of_hyperbolic_range_eV": 0.0, "absorption_of_a_small_sphere_in_water_um2_per_um3": {"400 to 700 nm": 1.3, "700 to 1350 nm": 2.3}, "mean_interband_ε2_from_800_to_2500_nm": 0.43}, "structure": {"cell": {"a": 7.179, "c": 9.563}, "sites": [["Rb", "4d", 0, 0.5, 0.25], ["Ir", "2a", 0, 0, 0], ["Br", "4e", 0, 0, 0.2571], ["Cl", "8h", 0.2304, 0.2304, 0]], "relaxed_in": "r²SCAN+rVV10", "starting_structure": "a calculated one, made by putting other elements into a structure from the Materials Project or the Crystallography Open Database and relaxing it with the learned potential PET-OMat"}, "ground_state": {"method": "r²SCAN+rVV10", "program": "dft", "energy_above_hull_meV_per_atom": 3, "magnetic_order": "ferromagnetic"}, "notes_on_the_results": {"notes": ["The free electrons' plasma energy is 1.33 eV (1.3 across c and 1.5 along c). The plasmon is given for light polarised along c, where the crystal conducts best. With the transitions between bands, the lowest plasmon lies at 0.72 eV, where that polarisation's ε₁ rises through zero and ε₂, with the free electrons' part, is 0.61. By axis, the lowest plasmons are: 0.65 eV across c and 0.72 eV along c.", "Up to 8 eV, the mean ε₂ of the transitions between bands has local peaks of 0.88 at 1.3 eV, 3.8 at 4.1 eV and 2.9 at 6.1 eV. For light polarised along c, the ε₂ of the transitions between bands is already over 1 at 0.3 eV, the lowest energy that is looked at, so no onset is given. But it falls under 1 higher up. Counting only energies below 5 eV, it stays there longest from 1.67 eV, and that stretch ends at 3.33 eV. It stays under 1 from the plasmon up to 1.10 eV, which is a clear window of 0.38 eV.", "Between 0.5 and 5 eV, a small sphere of it in water absorbs with its most prominent peak at 4.40 eV, where its cross-section for each volume is 32 μm² per μm³ and ε is 1.5 + 3.0i for the polarisation that absorbs most. The sphere's plasmon needs ε₁ near −3.5 and a small ε₂.", "From 0.66 eV to 0.71 eV, ε₁ is negative for one polarisation and positive for another. But to count as hyperbolic it has to be larger in size than ε₂ in both, and no such range is 0.05 eV wide. Within that stretch it comes nearest at 0.69 eV, where ε is 0.45 + 0.50i across c and −0.50 + 0.68i along c.", "The remaining notes are on the crystal's structure and ground state.", "The crystal's relaxation began in space group Fmmm with 9 atoms in the primitive cell, and ended within 0.03 Å of the higher symmetry of space group I4/mmm.", "Spin–orbit coupling takes the ground state's density of states at the Fermi level from 0.57 to 0.31 per eV per atom. So large a change may come from a sharp peak, and is then unreliable.", "Spin–orbit coupling takes the ground state's largest spin moment from 0.51 to 0.31 μB."]}, "run_times": {"this_property": ["r²SCAN+rVV10 single point with independent-particle optics (9 atoms, 384 k-points, 73 empty bands, k·p interpolation between the k-points, spin-polarised): 13 min on 16 vCPUs (Intel Xeon)."]}}